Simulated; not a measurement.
{"formula": "Zn2NiSeO6", "space_group": "C2/c", "property": "infrared spectrum", "method": {"name": "r²SCAN+U (U = 2.4 eV on Ni), from the harmonic vibrations at Γ and the Born charges, with those charges from Berry phases, and with the electronic permittivity in HSE06", "program": "dft", "known_error": "In our tests of r²SCAN on 200 measured infrared and Raman lines of 41 crystals, half of the frequencies were within 1.6% and nine in ten within 7%, soft ones worst, but no intensity was compared with a measurement; none of those tests was on a magnet."}, "notes": ["By symmetry, the optical modes are 14Ag + 16Bg, seen in Raman spectra alone; and 13Au + 14Bu, seen in infrared spectra alone.", "Only a few kinds of bond are examined in naming a mode's motion, so it may also stretch others.", "The lines are at their harmonic, transverse frequencies. Stability away from Γ wasn't calculated. Intensities are areas, averaged over directions and for a mole of the formula as it's written. A relative one has the largest as 100, and is null where symmetry forbids the line. Brackets give the direction of the field that is absorbed. Only the main shares of the kinetic energy are given.", "The remaining notes are on the crystal's structure and ground state.", "In our tests on oxides of divalent Mn or Ni, the gap in r²SCAN with a U was mostly too narrow, by up to 1.8 eV.", "r²SCAN+U can choose the wrong magnetic order, or give one to a crystal that really has none."], "caution": "Some of these results are doubtful; see the notes after them.", "values": {"infrared_active_lines": 27, "strongest_line_cm-1": 438, "its_intensity_km_per_mol": 1132, "total_intensity_km_per_mol": 5787, "highest_polar_longitudinal_frequency_cm-1": 755, "lines": [{"frequency_cm-1": 97, "symmetry": "Bg", "relative_intensity": null, "raman_active": true, "kinetic_energy": "Zn 71%"}, {"frequency_cm-1": 115, "symmetry": "Bu (⊥ b)", "relative_intensity": 3, "raman_active": false, "kinetic_energy": "Zn 61%, O 23%"}, {"frequency_cm-1": 125, "symmetry": "Ag", "relative_intensity": null, "raman_active": true, "kinetic_energy": "Zn 88%"}, {"frequency_cm-1": 130, "symmetry": "Bu (⊥ b)", "relative_intensity": 11, "raman_active": false, "kinetic_energy": "O 56%, Zn 25%"}, {"frequency_cm-1": 141, "symmetry": "Bg", "relative_intensity": null, "raman_active": true, "kinetic_energy": "O 33%, Se 28%, Zn 24%"}, {"frequency_cm-1": 152, "symmetry": "Bg", "relative_intensity": null, "raman_active": true, "kinetic_energy": "Zn 70%, Ni 17%"}, {"frequency_cm-1": 152, "symmetry": "Ag", "relative_intensity": null, "raman_active": true, "kinetic_energy": "Zn 75%, Se 19%"}, {"frequency_cm-1": 156, "symmetry": "Au (∥ b)", "relative_intensity": 2, "raman_active": false, "kinetic_energy": "Zn 83%"}, {"frequency_cm-1": 161, "symmetry": "Bg", "relative_intensity": null, "raman_active": true, "kinetic_energy": "O 49%, Zn 24%, Se 22%"}, {"frequency_cm-1": 171, "symmetry": "Bu (⊥ b)", "relative_intensity": 15, "raman_active": false, "kinetic_energy": "Zn 53%, Ni 33%"}, {"frequency_cm-1": 173, "symmetry": "Ag", "relative_intensity": null, "raman_active": true, "kinetic_energy": "Zn 75%"}, {"frequency_cm-1": 190, "symmetry": "Au (∥ b)", "relative_intensity": 1, "raman_active": false, "kinetic_energy": "Zn 75%, O 24%"}, {"frequency_cm-1": 195, "symmetry": "Bg", "relative_intensity": null, "raman_active": true, "kinetic_energy": "Ni 61%, Zn 22%"}, {"frequency_cm-1": 213, "symmetry": "Bu (⊥ b)", "relative_intensity": 2, "raman_active": false, "kinetic_energy": "Ni 55%, Zn 34%"}, {"frequency_cm-1": 219, "symmetry": "Au (∥ b)", "relative_intensity": 5, "raman_active": false, "kinetic_energy": "Zn 60%, O 24%"}, {"frequency_cm-1": 240, "symmetry": "Bg", "relative_intensity": null, "raman_active": true, "kinetic_energy": "Ni 47%, Zn 42%"}, {"frequency_cm-1": 245, "symmetry": "Ag", "relative_intensity": null, "raman_active": true, "kinetic_energy": "Ni 49%, O 26%"}, {"frequency_cm-1": 259, "symmetry": "Ag", "relative_intensity": null, "raman_active": true, "kinetic_energy": "O 69%, Se 19%"}, {"frequency_cm-1": 268, "symmetry": "Au (∥ b)", "relative_intensity": 0, "raman_active": false, "kinetic_energy": "O 57%, Zn 29%"}, {"frequency_cm-1": 288, "symmetry": "Au (∥ b)", "relative_intensity": 23, "raman_active": false, "kinetic_energy": "O 48%, Ni 40%"}, {"frequency_cm-1": 293, "symmetry": "Bu (⊥ b)", "relative_intensity": 6, "raman_active": false, "kinetic_energy": "O 65%"}, {"frequency_cm-1": 295, "symmetry": "Ag", "relative_intensity": null, "raman_active": true, "kinetic_energy": "Ni 32%, O 28%, Zn 23%"}, {"frequency_cm-1": 304, "symmetry": "Bg", "relative_intensity": null, "raman_active": true, "kinetic_energy": "O 60%, Zn 16%"}, {"frequency_cm-1": 316, "symmetry": "Bu (⊥ b)", "relative_intensity": 14, "raman_active": false, "kinetic_energy": "Se 35%, Ni 27%, O 23%"}, {"frequency_cm-1": 335, "symmetry": "Bg", "relative_intensity": null, "raman_active": true, "kinetic_energy": "O 42%, Se 25%, Ni 21%"}, {"frequency_cm-1": 374, "symmetry": "Bg", "relative_intensity": null, "raman_active": true, "kinetic_energy": "O 64%, Se 26%"}, {"frequency_cm-1": 374, "symmetry": "Bu (⊥ b)", "relative_intensity": 3, "raman_active": false, "kinetic_energy": "O 91%"}, {"frequency_cm-1": 376, "symmetry": "Au (∥ b)", "relative_intensity": 4, "raman_active": false, "kinetic_energy": "O 53%, Se 28%"}, {"frequency_cm-1": 377, "symmetry": "Bu (⊥ b)", "relative_intensity": 11, "raman_active": false, "kinetic_energy": "O 49%, Se 28%, Zn 21%"}, {"frequency_cm-1": 390, "symmetry": "Ag", "relative_intensity": null, "raman_active": true, "kinetic_energy": "O 94%"}, {"frequency_cm-1": 404, "symmetry": "Bg", "relative_intensity": null, "raman_active": true, "kinetic_energy": "O 81%"}, {"frequency_cm-1": 438, "symmetry": "Au (∥ b)", "relative_intensity": 100, "raman_active": false, "kinetic_energy": "O 76%, Se 19%", "motion": "stretches Se–O"}, {"frequency_cm-1": 449, "symmetry": "Bu (⊥ b)", "relative_intensity": 83, "raman_active": false, "kinetic_energy": "O 69%, Se 30%", "motion": "stretches Se–O"}, {"frequency_cm-1": 459, "symmetry": "Ag", "relative_intensity": null, "raman_active": true, "kinetic_energy": "O 89%"}, {"frequency_cm-1": 467, "symmetry": "Au (∥ b)", "relative_intensity": 11, "raman_active": false, "kinetic_energy": "O 95%"}, {"frequency_cm-1": 474, "symmetry": "Ag", "relative_intensity": null, "raman_active": true, "kinetic_energy": "O 97%"}, {"frequency_cm-1": 486, "symmetry": "Bg", "relative_intensity": null, "raman_active": true, "kinetic_energy": "O 95%", "motion": "stretches Se–O"}, {"frequency_cm-1": 499, "symmetry": "Bg", "relative_intensity": null, "raman_active": true, "kinetic_energy": "O 75%, Se 23%"}, {"frequency_cm-1": 505, "symmetry": "Bu (⊥ b)", "relative_intensity": 49, "raman_active": false, "kinetic_energy": "O 80%"}, {"frequency_cm-1": 516, "symmetry": "Ag", "relative_intensity": null, "raman_active": true, "kinetic_energy": "O 84%", "motion": "stretches Se–O"}, {"frequency_cm-1": 521, "symmetry": "Au (∥ b)", "relative_intensity": 5, "raman_active": false, "kinetic_energy": "O 99%"}, {"frequency_cm-1": 553, "symmetry": "Bg", "relative_intensity": null, "raman_active": true, "kinetic_energy": "O 85%"}, {"frequency_cm-1": 555, "symmetry": "Bu (⊥ b)", "relative_intensity": 64, "raman_active": false, "kinetic_energy": "O 85%"}, {"frequency_cm-1": 569, "symmetry": "Bu (⊥ b)", "relative_intensity": 36, "raman_active": false, "kinetic_energy": "O 92%", "motion": "stretches Se–O"}, {"frequency_cm-1": 575, "symmetry": "Au (∥ b)", "relative_intensity": 10, "raman_active": false, "kinetic_energy": "O 96%"}, {"frequency_cm-1": 585, "symmetry": "Ag", "relative_intensity": null, "raman_active": true, "kinetic_energy": "O 91%"}, {"frequency_cm-1": 609, "symmetry": "Bg", "relative_intensity": null, "raman_active": true, "kinetic_energy": "O 94%"}, {"frequency_cm-1": 612, "symmetry": "Ag", "relative_intensity": null, "raman_active": true, "kinetic_energy": "O 96%"}, {"frequency_cm-1": 617, "symmetry": "Bg", "relative_intensity": null, "raman_active": true, "kinetic_energy": "O 91%", "motion": "stretches Se–O"}, {"frequency_cm-1": 623, "symmetry": "Au (∥ b)", "relative_intensity": 1, "raman_active": false, "kinetic_energy": "O 99%"}, {"frequency_cm-1": 653, "symmetry": "Ag", "relative_intensity": null, "raman_active": true, "kinetic_energy": "O 98%", "motion": "stretches Se–O"}, {"frequency_cm-1": 656, "symmetry": "Bu (⊥ b)", "relative_intensity": 17, "raman_active": false, "kinetic_energy": "O 97%", "motion": "stretches Se–O"}, {"frequency_cm-1": 672, "symmetry": "Au (∥ b)", "relative_intensity": 10, "raman_active": false, "kinetic_energy": "O 97%", "motion": "stretches Se–O"}, {"frequency_cm-1": 708, "symmetry": "Bg", "relative_intensity": null, "raman_active": true, "kinetic_energy": "O 95%", "motion": "stretches Se–O"}, {"frequency_cm-1": 715, "symmetry": "Au (∥ b)", "relative_intensity": 10, "raman_active": false, "kinetic_energy": "O 97%", "motion": "stretches Se–O"}, {"frequency_cm-1": 719, "symmetry": "Bu (⊥ b)", "relative_intensity": 13, "raman_active": false, "kinetic_energy": "O 97%", "motion": "stretches Se–O"}, {"frequency_cm-1": 730, "symmetry": "Ag", "relative_intensity": null, "raman_active": true, "kinetic_energy": "O 97%", "motion": "stretches Se–O"}]}, "structure": {"cell": {"a": 9.399, "b": 8.744, "c": 5.152, "beta": 96.38}, "sites": [["Zn", "8f", 0.1832, 0.0987, 0.2902], ["Ni", "4e", 0, 0.4155, 0.25], ["Se", "4e", 0, 0.76, 0.25], ["O", "8f", 0.1024, 0.2556, 0.061], ["O", "8f", 0.1089, 0.3994, 0.6245], ["O", "8f", 0.1202, 0.1017, 0.6419]], "relaxed_in": "r²SCAN+U (U = 2.4 eV on Ni)", "starting_structure": "a calculated one from the Alexandria database"}, "ground_state": {"method": "r²SCAN+U", "program": "dft", "energy_above_hull_meV_per_atom": 35, "magnetic_order": "ferromagnetic", "kind_of_order_is_decided_in_this_method": false}, "notes_on_the_results": {"notes": ["Those differ slightly, which adds to the error of any difference between the runs, and can by itself fail a check.", "The field's k-mesh was a little too coarse. So HSE06's response is corrected by half of the change that PBEsol+U shows from that mesh to a converged one, since HSE06's electronic permittivity changed by about that share in our tests. Uncorrected, the mean electronic permittivity is 3.93. In our tests HSE06's electronic permittivity was 5% below the measured one in MnO, and 7 to 25% below PBEsol+U's in four oxides.", "The second strongest line, at 449 cm⁻¹, is 83% as strong as the strongest, so a small error could make them change places.", "The Born charges, as means over directions and each element's atoms, are 2.29 for Zn, 1.90 for Ni, 4.85 for Se and −1.89 for O. A line's dipole needn't follow from the mean Born charges, since their principal values run from 1.20 to 2.28 for Ni and from −2.90 to −1.17 for O.", "The remaining notes are on the crystal's structure and ground state.", "The magnetic order is undecided, since the lowest states are too close to rank with confidence.", "The gap depends on the order: in r²SCAN+U and on the same k-points, another state, with opposed spins and no net moment, has a gap that is 0.14 eV wider."]}, "run_times": {"this_property": ["r²SCAN+U finite-difference Γ-point phonons with their ground state (20 atoms, 75 k-points, spin-polarised): 7.8 min on 16 vCPUs (Intel Xeon).", "r²SCAN+U single point with Berry-phase polarisation, 31 runs (20 atoms, 150 k-points, spin-polarised): 8 to 90 s each on 16 vCPUs, summing to 21 min.", "HSE06 single point (20 atoms, 24 k-points, spin-polarised): 18 s on 16 vCPUs (AMD EPYC).", "HSE06 DFPT permittivity and Born charges with their ground state (20 atoms, 24 k-points, spin-polarised): 41 min on 32 vCPUs (Intel Xeon).", "PBEsol+U single point (20 atoms, 48 k-points, spin-polarised): 9 s on 4 vCPUs (Intel Xeon 6975P-C).", "PBEsol+U single point (20 atoms, 180 k-points, spin-polarised): 23 s on 16 vCPUs (Intel Xeon).", "PBEsol+U single point with band energies, 2 runs (20 atoms, 180 k-points, spin-polarised): 9 s (bands at 10 k-points) and 38 s (bands at 79 k-points) on 16 vCPUs.", "PBEsol+U DFPT permittivity and Born charges with their ground state (20 atoms, 24 k-points, spin-polarised): 2.5 min on 16 vCPUs (Intel Xeon).", "PBEsol+U DFPT permittivity and Born charges with their ground state (20 atoms, 108 k-points, further k-points of its own for the field's response, spin-polarised): 64 s on 16 vCPUs (AMD EPYC).", "Together these used 31 vCPU-hours."]}}